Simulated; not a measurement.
{"formula": "Rb2ThMo3O12", "space_group": "C2/c", "property": "infrared spectrum", "method": {"name": "r²SCAN, from the harmonic vibrations at Γ and the Born charges", "program": "dft", "known_error": "In our tests of r²SCAN on 200 measured infrared and Raman lines of 41 crystals, half of the frequencies were within 1.6% and nine in ten within 7%, soft ones worst, but no intensity was compared with a measurement."}, "notes": ["By symmetry, the optical modes are 26Ag + 28Bg, seen in Raman spectra alone; and 25Au + 26Bu, seen in infrared spectra alone.", "Only a few kinds of bond are examined in naming a mode's motion, so it may also stretch others.", "The lines are at their harmonic, transverse frequencies. Stability away from Γ wasn't calculated. Intensities are areas, averaged over directions and for a mole of the formula as it's written. A relative one has the largest as 100, and is null where symmetry forbids the line. Brackets give the direction of the field that is absorbed. Only the main shares of the kinetic energy are given.", "The values leave out spin–orbit coupling.", "The remaining notes are on the crystal's structure and ground state.", "In a wide-gap oxide of Ti, V, Nb, Ta, Mo or W, the gap in r²SCAN is typically 0 to 15% below the measured edge of absorption, by our tests."], "structure": {"cell": {"a": 18.274, "b": 12.514, "c": 5.38, "beta": 104.75}, "sites": [["Rb", "8f", 0.1676, 0.122, 0.4299], ["Th", "4e", 0, 0.3754, 0.25], ["Mo", "4e", 0, 0.8476, 0.25], ["Mo", "8f", 0.1518, 0.3958, 0.8938], ["O", "8f", 0.0392, 0.2338, 0.5345], ["O", "8f", 0.0713, 0.4603, 0.6476], ["O", "8f", 0.0723, 0.072, 0.9211], ["O", "8f", 0.1056, 0.3203, 0.0951], ["O", "8f", 0.2017, 0.3071, 0.7581], ["O", "8f", 0.2148, 0.4777, 0.1068]], "relaxed_in": "r²SCAN", "starting_structure": "a measured one from the Crystallography Open Database"}, "values": {"infrared_active_lines": 51, "strongest_line_cm-1": 787, "its_intensity_km_per_mol": 2228, "total_intensity_km_per_mol": 12223, "highest_polar_longitudinal_frequency_cm-1": 975, "lines": [{"frequency_cm-1": 42, "symmetry": "Bg", "relative_intensity": null, "raman_active": true, "kinetic_energy": "Rb 33%, Mo 32%, O 23%"}, {"frequency_cm-1": 52, "symmetry": "Bu (⊥ b)", "relative_intensity": 0, "raman_active": false, "kinetic_energy": "O 30%, Rb 27%, Mo 26%"}, {"frequency_cm-1": 55, "symmetry": "Bg", "relative_intensity": null, "raman_active": true, "kinetic_energy": "Mo 31%, Th 29%, Rb 21%"}, {"frequency_cm-1": 58, "symmetry": "Bu (⊥ b)", "relative_intensity": 2, "raman_active": false, "kinetic_energy": "Rb 54%, O 25%, Mo 17%"}, {"frequency_cm-1": 59, "symmetry": "Ag", "relative_intensity": null, "raman_active": true, "kinetic_energy": "Rb 93%"}, {"frequency_cm-1": 63, "symmetry": "Au (∥ b)", "relative_intensity": 0, "raman_active": false, "kinetic_energy": "Rb 81%"}, {"frequency_cm-1": 65, "symmetry": "Au (∥ b)", "relative_intensity": 0, "raman_active": false, "kinetic_energy": "Rb 56%, O 20%, Mo 18%"}, {"frequency_cm-1": 66, "symmetry": "Bg", "relative_intensity": null, "raman_active": true, "kinetic_energy": "Rb 61%, Mo 23%"}, {"frequency_cm-1": 70, "symmetry": "Ag", "relative_intensity": null, "raman_active": true, "kinetic_energy": "Mo 43%, O 29%, Rb 21%", "motion": "shifts MoO₄ groups"}, {"frequency_cm-1": 71, "symmetry": "Bu (⊥ b)", "relative_intensity": 0, "raman_active": false, "kinetic_energy": "Mo 36%, O 32%, Rb 26%"}, {"frequency_cm-1": 72, "symmetry": "Ag", "relative_intensity": null, "raman_active": true, "kinetic_energy": "Rb 30%, Mo 30%, Th 21%"}, {"frequency_cm-1": 75, "symmetry": "Bg", "relative_intensity": null, "raman_active": true, "kinetic_energy": "O 29%, Mo 27%, Th 26%"}, {"frequency_cm-1": 76, "symmetry": "Au (∥ b)", "relative_intensity": 0, "raman_active": false, "kinetic_energy": "Rb 46%, Mo 31%, O 21%"}, {"frequency_cm-1": 82, "symmetry": "Bg", "relative_intensity": null, "raman_active": true, "kinetic_energy": "Rb 38%, Mo 25%, O 25%"}, {"frequency_cm-1": 89, "symmetry": "Bg", "relative_intensity": null, "raman_active": true, "kinetic_energy": "Rb 38%, Mo 27%, O 27%"}, {"frequency_cm-1": 91, "symmetry": "Bu (⊥ b)", "relative_intensity": 2, "raman_active": false, "kinetic_energy": "Rb 48%, O 32%, Mo 20%"}, {"frequency_cm-1": 93, "symmetry": "Ag", "relative_intensity": null, "raman_active": true, "kinetic_energy": "Rb 52%, O 29%, Mo 19%"}, {"frequency_cm-1": 94, "symmetry": "Bg", "relative_intensity": null, "raman_active": true, "kinetic_energy": "Rb 62%, Mo 16%"}, {"frequency_cm-1": 97, "symmetry": "Ag", "relative_intensity": null, "raman_active": true, "kinetic_energy": "Rb 66%, O 16%"}, {"frequency_cm-1": 97, "symmetry": "Au (∥ b)", "relative_intensity": 0, "raman_active": false, "kinetic_energy": "Mo 48%, O 29%", "motion": "shifts MoO₄ groups"}, {"frequency_cm-1": 98, "symmetry": "Bu (⊥ b)", "relative_intensity": 1, "raman_active": false, "kinetic_energy": "Rb 44%, O 44%"}, {"frequency_cm-1": 106, "symmetry": "Au (∥ b)", "relative_intensity": 3, "raman_active": false, "kinetic_energy": "Rb 67%, Mo 20%"}, {"frequency_cm-1": 106, "symmetry": "Bg", "relative_intensity": null, "raman_active": true, "kinetic_energy": "O 38%, Mo 35%, Th 17%"}, {"frequency_cm-1": 107, "symmetry": "Ag", "relative_intensity": null, "raman_active": true, "kinetic_energy": "Mo 53%, O 39%", "motion": "shifts MoO₄ groups"}, {"frequency_cm-1": 112, "symmetry": "Bu (⊥ b)", "relative_intensity": 0, "raman_active": false, "kinetic_energy": "O 47%, Rb 26%, Mo 26%"}, {"frequency_cm-1": 118, "symmetry": "Bu (⊥ b)", "relative_intensity": 2, "raman_active": false, "kinetic_energy": "O 52%, Mo 33%"}, {"frequency_cm-1": 126, "symmetry": "Ag", "relative_intensity": null, "raman_active": true, "kinetic_energy": "O 37%, Rb 32%, Th 16%"}, {"frequency_cm-1": 130, "symmetry": "Bg", "relative_intensity": null, "raman_active": true, "kinetic_energy": "O 56%, Th 23%"}, {"frequency_cm-1": 131, "symmetry": "Au (∥ b)", "relative_intensity": 2, "raman_active": false, "kinetic_energy": "O 43%, Mo 37%", "motion": "shifts MoO₄ groups"}, {"frequency_cm-1": 132, "symmetry": "Au (∥ b)", "relative_intensity": 1, "raman_active": false, "kinetic_energy": "O 33%, Mo 32%, Th 27%"}, {"frequency_cm-1": 132, "symmetry": "Bu (⊥ b)", "relative_intensity": 5, "raman_active": false, "kinetic_energy": "O 59%, Mo 20%"}, {"frequency_cm-1": 134, "symmetry": "Bg", "relative_intensity": null, "raman_active": true, "kinetic_energy": "O 46%, Mo 33%, Th 19%"}, {"frequency_cm-1": 136, "symmetry": "Bu (⊥ b)", "relative_intensity": 17, "raman_active": false, "kinetic_energy": "Th 44%, O 29%, Mo 19%"}, {"frequency_cm-1": 139, "symmetry": "Ag", "relative_intensity": null, "raman_active": true, "kinetic_energy": "O 61%, Mo 35%", "motion": "shifts MoO₄ groups"}, {"frequency_cm-1": 151, "symmetry": "Bg", "relative_intensity": null, "raman_active": true, "kinetic_energy": "O 62%, Mo 29%"}, {"frequency_cm-1": 155, "symmetry": "Ag", "relative_intensity": null, "raman_active": true, "kinetic_energy": "O 57%, Mo 24%, Th 19%"}, {"frequency_cm-1": 157, "symmetry": "Bu (⊥ b)", "relative_intensity": 2, "raman_active": false, "kinetic_energy": "O 71%, Th 19%", "motion": "turns MoO₄ groups"}, {"frequency_cm-1": 162, "symmetry": "Bu (⊥ b)", "relative_intensity": 0, "raman_active": false, "kinetic_energy": "O 74%, Mo 22%"}, {"frequency_cm-1": 163, "symmetry": "Au (∥ b)", "relative_intensity": 0, "raman_active": false, "kinetic_energy": "O 74%, Mo 20%"}, {"frequency_cm-1": 169, "symmetry": "Bg", "relative_intensity": null, "raman_active": true, "kinetic_energy": "O 64%, Th 22%"}, {"frequency_cm-1": 171, "symmetry": "Ag", "relative_intensity": null, "raman_active": true, "kinetic_energy": "O 74%, Mo 20%"}, {"frequency_cm-1": 178, "symmetry": "Ag", "relative_intensity": null, "raman_active": true, "kinetic_energy": "O 69%, Mo 16%"}, {"frequency_cm-1": 183, "symmetry": "Bu (⊥ b)", "relative_intensity": 2, "raman_active": false, "kinetic_energy": "O 66%, Th 17%, Mo 16%", "motion": "turns MoO₄ groups"}, {"frequency_cm-1": 184, "symmetry": "Bg", "relative_intensity": null, "raman_active": true, "kinetic_energy": "O 79%", "motion": "turns MoO₄ groups"}, {"frequency_cm-1": 185, "symmetry": "Au (∥ b)", "relative_intensity": 0, "raman_active": false, "kinetic_energy": "O 93%", "motion": "turns MoO₄ groups"}, {"frequency_cm-1": 204, "symmetry": "Bu (⊥ b)", "relative_intensity": 3, "raman_active": false, "kinetic_energy": "O 69%, Mo 23%"}, {"frequency_cm-1": 217, "symmetry": "Au (∥ b)", "relative_intensity": 0, "raman_active": false, "kinetic_energy": "O 94%", "motion": "turns MoO₄ groups"}, {"frequency_cm-1": 219, "symmetry": "Ag", "relative_intensity": null, "raman_active": true, "kinetic_energy": "O 96%", "motion": "turns MoO₄ groups"}, {"frequency_cm-1": 224, "symmetry": "Bg", "relative_intensity": null, "raman_active": true, "kinetic_energy": "O 88%", "motion": "turns MoO₄ groups"}, {"frequency_cm-1": 241, "symmetry": "Bg", "relative_intensity": null, "raman_active": true, "kinetic_energy": "O 84%, Mo 16%"}, {"frequency_cm-1": 249, "symmetry": "Au (∥ b)", "relative_intensity": 5, "raman_active": false, "kinetic_energy": "O 82%"}, {"frequency_cm-1": 270, "symmetry": "Ag", "relative_intensity": null, "raman_active": true, "kinetic_energy": "O 94%", "motion": "bends MoO₄ groups"}, {"frequency_cm-1": 274, "symmetry": "Bu (⊥ b)", "relative_intensity": 17, "raman_active": false, "kinetic_energy": "O 90%", "motion": "bends MoO₄ groups"}, {"frequency_cm-1": 289, "symmetry": "Au (∥ b)", "relative_intensity": 7, "raman_active": false, "kinetic_energy": "O 90%"}, {"frequency_cm-1": 290, "symmetry": "Bg", "relative_intensity": null, "raman_active": true, "kinetic_energy": "O 90%"}, {"frequency_cm-1": 293, "symmetry": "Bu (⊥ b)", "relative_intensity": 1, "raman_active": false, "kinetic_energy": "O 89%", "motion": "bends MoO₄ groups"}, {"frequency_cm-1": 307, "symmetry": "Ag", "relative_intensity": null, "raman_active": true, "kinetic_energy": "O 92%", "motion": "bends MoO₄ groups"}, {"frequency_cm-1": 308, "symmetry": "Bu (⊥ b)", "relative_intensity": 2, "raman_active": false, "kinetic_energy": "O 90%", "motion": "bends MoO₄ groups"}, {"frequency_cm-1": 311, "symmetry": "Bg", "relative_intensity": null, "raman_active": true, "kinetic_energy": "O 89%", "motion": "bends MoO₄ groups"}, {"frequency_cm-1": 313, "symmetry": "Ag", "relative_intensity": null, "raman_active": true, "kinetic_energy": "O 98%", "motion": "bends MoO₄ groups"}, {"frequency_cm-1": 314, "symmetry": "Au (∥ b)", "relative_intensity": 0, "raman_active": false, "kinetic_energy": "O 94%", "motion": "bends MoO₄ groups"}, {"frequency_cm-1": 338, "symmetry": "Au (∥ b)", "relative_intensity": 0, "raman_active": false, "kinetic_energy": "O 94%", "motion": "bends MoO₄ groups"}, {"frequency_cm-1": 342, "symmetry": "Ag", "relative_intensity": null, "raman_active": true, "kinetic_energy": "O 97%", "motion": "bends MoO₄ groups"}, {"frequency_cm-1": 350, "symmetry": "Ag", "relative_intensity": null, "raman_active": true, "kinetic_energy": "O 92%", "motion": "bends MoO₄ groups"}, {"frequency_cm-1": 352, "symmetry": "Bu (⊥ b)", "relative_intensity": 4, "raman_active": false, "kinetic_energy": "O 83%, Mo 17%", "motion": "bends MoO₄ groups"}, {"frequency_cm-1": 353, "symmetry": "Bg", "relative_intensity": null, "raman_active": true, "kinetic_energy": "O 87%", "motion": "bends MoO₄ groups"}, {"frequency_cm-1": 355, "symmetry": "Bu (⊥ b)", "relative_intensity": 6, "raman_active": false, "kinetic_energy": "O 96%", "motion": "bends MoO₄ groups"}, {"frequency_cm-1": 363, "symmetry": "Au (∥ b)", "relative_intensity": 0, "raman_active": false, "kinetic_energy": "O 95%", "motion": "bends MoO₄ groups"}, {"frequency_cm-1": 368, "symmetry": "Ag", "relative_intensity": null, "raman_active": true, "kinetic_energy": "O 87%", "motion": "bends MoO₄ groups"}, {"frequency_cm-1": 368, "symmetry": "Au (∥ b)", "relative_intensity": 3, "raman_active": false, "kinetic_energy": "O 94%", "motion": "bends MoO₄ groups"}, {"frequency_cm-1": 377, "symmetry": "Bg", "relative_intensity": null, "raman_active": true, "kinetic_energy": "O 98%", "motion": "bends MoO₄ groups"}, {"frequency_cm-1": 388, "symmetry": "Bu (⊥ b)", "relative_intensity": 3, "raman_active": false, "kinetic_energy": "O 91%", "motion": "bends MoO₄ groups"}, {"frequency_cm-1": 389, "symmetry": "Bg", "relative_intensity": null, "raman_active": true, "kinetic_energy": "O 92%", "motion": "bends MoO₄ groups"}, {"frequency_cm-1": 390, "symmetry": "Bu (⊥ b)", "relative_intensity": 10, "raman_active": false, "kinetic_energy": "O 95%", "motion": "bends MoO₄ groups"}, {"frequency_cm-1": 397, "symmetry": "Bg", "relative_intensity": null, "raman_active": true, "kinetic_energy": "O 90%", "motion": "bends MoO₄ groups"}, {"frequency_cm-1": 401, "symmetry": "Ag", "relative_intensity": null, "raman_active": true, "kinetic_energy": "O 97%", "motion": "bends MoO₄ groups"}, {"frequency_cm-1": 406, "symmetry": "Au (∥ b)", "relative_intensity": 11, "raman_active": false, "kinetic_energy": "O 93%", "motion": "bends MoO₄ groups"}, {"frequency_cm-1": 407, "symmetry": "Ag", "relative_intensity": null, "raman_active": true, "kinetic_energy": "O 95%", "motion": "bends MoO₄ groups"}, {"frequency_cm-1": 408, "symmetry": "Bg", "relative_intensity": null, "raman_active": true, "kinetic_energy": "O 94%", "motion": "bends MoO₄ groups"}, {"frequency_cm-1": 411, "symmetry": "Au (∥ b)", "relative_intensity": 0, "raman_active": false, "kinetic_energy": "O 94%", "motion": "bends MoO₄ groups"}, {"frequency_cm-1": 455, "symmetry": "Au (∥ b)", "relative_intensity": 2, "raman_active": false, "kinetic_energy": "O 97%", "motion": "bends MoO₄ groups"}, {"frequency_cm-1": 625, "symmetry": "Bu (⊥ b)", "relative_intensity": 78, "raman_active": false, "kinetic_energy": "O 79%, Mo 21%", "motion": "stretches Mo–O antisymmetrically"}, {"frequency_cm-1": 635, "symmetry": "Au (∥ b)", "relative_intensity": 15, "raman_active": false, "kinetic_energy": "O 81%, Mo 19%", "motion": "stretches Mo–O antisymmetrically"}, {"frequency_cm-1": 668, "symmetry": "Bg", "relative_intensity": null, "raman_active": true, "kinetic_energy": "O 81%, Mo 19%", "motion": "stretches Mo–O antisymmetrically"}, {"frequency_cm-1": 679, "symmetry": "Ag", "relative_intensity": null, "raman_active": true, "kinetic_energy": "O 82%, Mo 17%", "motion": "stretches Mo–O antisymmetrically"}, {"frequency_cm-1": 704, "symmetry": "Bu (⊥ b)", "relative_intensity": 48, "raman_active": false, "kinetic_energy": "O 77%, Mo 22%", "motion": "stretches Mo–O antisymmetrically"}, {"frequency_cm-1": 705, "symmetry": "Bg", "relative_intensity": null, "raman_active": true, "kinetic_energy": "O 78%, Mo 22%", "motion": "stretches Mo–O antisymmetrically"}, {"frequency_cm-1": 750, "symmetry": "Bg", "relative_intensity": null, "raman_active": true, "kinetic_energy": "O 84%, Mo 15%", "motion": "stretches Mo–O antisymmetrically"}, {"frequency_cm-1": 754, "symmetry": "Au (∥ b)", "relative_intensity": 71, "raman_active": false, "kinetic_energy": "O 84%, Mo 16%", "motion": "stretches Mo–O antisymmetrically"}, {"frequency_cm-1": 787, "symmetry": "Bu (⊥ b)", "relative_intensity": 100, "raman_active": false, "kinetic_energy": "O 84%, Mo 16%", "motion": "stretches Mo–O"}, {"frequency_cm-1": 803, "symmetry": "Ag", "relative_intensity": null, "raman_active": true, "kinetic_energy": "O 85%, Mo 15%", "motion": "stretches Mo–O"}, {"frequency_cm-1": 825, "symmetry": "Au (∥ b)", "relative_intensity": 11, "raman_active": false, "kinetic_energy": "O 87%", "motion": "stretches Mo–O"}, {"frequency_cm-1": 858, "symmetry": "Ag", "relative_intensity": null, "raman_active": true, "kinetic_energy": "O 91%", "motion": "stretches Mo–O"}, {"frequency_cm-1": 895, "symmetry": "Bu (⊥ b)", "relative_intensity": 48, "raman_active": false, "kinetic_energy": "O 81%, Mo 19%", "motion": "stretches Mo–O antisymmetrically"}, {"frequency_cm-1": 896, "symmetry": "Bg", "relative_intensity": null, "raman_active": true, "kinetic_energy": "O 79%, Mo 20%", "motion": "stretches Mo–O antisymmetrically"}, {"frequency_cm-1": 897, "symmetry": "Ag", "relative_intensity": null, "raman_active": true, "kinetic_energy": "O 81%, Mo 19%", "motion": "stretches Mo–O antisymmetrically"}, {"frequency_cm-1": 900, "symmetry": "Au (∥ b)", "relative_intensity": 30, "raman_active": false, "kinetic_energy": "O 81%, Mo 19%", "motion": "stretches Mo–O antisymmetrically"}, {"frequency_cm-1": 918, "symmetry": "Bg", "relative_intensity": null, "raman_active": true, "kinetic_energy": "O 85%", "motion": "stretches Mo–O"}, {"frequency_cm-1": 940, "symmetry": "Bu (⊥ b)", "relative_intensity": 8, "raman_active": false, "kinetic_energy": "O 80%, Mo 20%", "motion": "stretches Mo–O antisymmetrically"}, {"frequency_cm-1": 948, "symmetry": "Au (∥ b)", "relative_intensity": 1, "raman_active": false, "kinetic_energy": "O 93%", "motion": "stretches Mo–O"}, {"frequency_cm-1": 953, "symmetry": "Ag", "relative_intensity": null, "raman_active": true, "kinetic_energy": "O 93%", "motion": "stretches Mo–O"}, {"frequency_cm-1": 954, "symmetry": "Au (∥ b)", "relative_intensity": 9, "raman_active": false, "kinetic_energy": "O 94%", "motion": "stretches Mo–O"}, {"frequency_cm-1": 955, "symmetry": "Bu (⊥ b)", "relative_intensity": 16, "raman_active": false, "kinetic_energy": "O 91%", "motion": "stretches Mo–O"}, {"frequency_cm-1": 958, "symmetry": "Bg", "relative_intensity": null, "raman_active": true, "kinetic_energy": "O 89%", "motion": "stretches Mo–O"}, {"frequency_cm-1": 972, "symmetry": "Ag", "relative_intensity": null, "raman_active": true, "kinetic_energy": "O 87%", "motion": "stretches Mo–O"}]}, "ground_state": {"method": "r²SCAN", "program": "dft", "energy_above_hull_meV_per_atom": 0, "magnetic_order": "none"}, "notes_on_the_results": {"notes": ["The Born charges, as means over directions and each element's atoms, are 1.45 for Rb, 5.72 for Th, 4.14 for Mo and −1.75 for O. A line's dipole needn't follow from the mean Born charges, since their principal values run from 1.23 to 1.78 for Rb, from 4.65 to 7.14 for Th, from 3.24 to 4.94 for Mo and from −4.40 to −0.61 for O."]}, "run_times": {"this_property": ["r²SCAN DFPT Γ-point phonons, permittivity and Born charges with their ground state (36 atoms, 16 k-points, further k-points of its own for the field's response): 79 s on 16 vCPUs (AMD EPYC)."]}}